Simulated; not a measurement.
{"formula": "Y5RuPd2", "space_group": "Pbam", "property": "Mössbauer parameters", "of": {"nucleus": "99Ru"}, "method": {"name": "r²SCAN", "program": "dft", "known_error": "In our tests its isomer shifts missed 11 measured ones by 0.06 mm/s on average, of a range of 1.9."}, "notes": ["The parameters are for atoms at rest. Velocities are for the γ ray of 89.4 keV. The coupling is eQVzz, for the excited level's tabulated quadrupole moment Q of +231 mb (Stone, IAEA, INDC(NDS)-0833, 2021).", "The isomer shift is against Ru metal, from the density at the nucleus by a straight line that is fitted to the measured shifts of 11 sites. Four of those are complex ions, which we calculated in salts of our own choice. We haven't compared this nucleus's calculated couplings with measured ones."], "structure": {"cell": {"a": 7.814, "b": 11.911, "c": 4.251}, "sites": [["Y", "2a", 0, 0, 0], ["Y", "4g", 0.1602, 0.301, 0], ["Y", "4h", 0.1778, 0.586, 0.5], ["Ru", "2c", 0, 0.5, 0], ["Pd", "4h", 0.0489, 0.8307, 0.5]], "relaxed_in": "r²SCAN", "starting_structure": "a calculated one from the Alexandria database"}, "values": {"sites": {"Ru": {"isomer_shift_mm_per_s": 0.42, "quadrupole_coupling_mm_per_s": -0.89, "Vzz_1e21_V_per_m2": -11.5, "asymmetry": 0.02, "Vzz_axis": "at 79° to its shortest bond (to Y)"}}}, "ground_state": {"method": "r²SCAN", "program": "dft", "energy_above_hull_meV_per_atom": 29, "magnetic_order": "none"}, "notes_on_the_results": {"notes": ["By Löwdin's projections, Ru's d orbitals hold 7.66 electrons, and dxy + dx²−y² − (dxz + dyz)/2 − dz² is +0.02, with z along the axis of Vzz. These counts move charge from anions to cations, so they compare only between sites with like neighbours, and to about 0.03 electron. A positive imbalance makes Vzz more positive, but uneven p orbitals, which aren't counted, often outweigh it."]}, "run_times": {"this_property": ["r²SCAN single point with electric field gradients, 2 runs (16 atoms): 13 s (480 k-points) and 15 s (240 k-points) on 16 vCPUs (AMD EPYC).", "r²SCAN single point (16 atoms, 240 k-points): 40 s on 16 vCPUs (Intel Xeon).", "Together these used 18 vCPU-minutes."]}}